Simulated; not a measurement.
{"material": "amorphous SiO₂/largely crystalline HfO₂ with an oxide layer of 50% B and 50% Pa, at 3.6×10¹⁴ cations/cm²", "family": "thinner and thicker dipole layers between amorphous silica and largely crystalline hafnia", "design": {"dopant": "Pa", "codopant": "B", "share": 50, "cations": 4}, "added_cations_1e14_per_cm2": {"B": 1.81, "Pa": 1.81}, "method": "Learned potentials made this structure. NEP89 quenched the two films, and PET-MAD relaxed them, and then, with every mass set to 25 u, melted the middle of the stack at 5000 K, held it at 3200 K for 4.5 ps, cooled it to 1400 K in 9 ps and then to 100 K, and relaxed it. r²SCAN at 500 eV (PAW, Γ point, dipole correction) then relaxed it for up to 12 steps, towards 0.12 eV/Å. Atoms tagged 0 stayed where the potentials put them, and those tagged 2 moved as one body. The undoped stacks' and crystalline oxides' values were calculated beforehand in the DFT code, with the same PAW files. A threshold shift is the vacuum step of a blank, which is the same stack with a layer of HfO₂, less this stack's. The blank's layer has as many cations as this one. What HSE06 adds to the blank is taken from a blank with eight. No cell was tested for whether bonds still join the silica to the hafnia.", "check_against_measurements": "At this dose the method failed its check. With La, Al and Y, mean shifts from the blank were 0.165 V off, where predicting no shift gives 0.166, though the three came out in the measured order. From the stack with no layer, which wasn't the check's zero, they were 0.05 V off. The measured values were interpolated or scaled from other doses, and the other elements and quantities are unchecked at this one. No measured shift was compared for B. No measured shift was compared for Pa.", "limits": "There is no silicon channel, gate metal or fixed charge, and the layer was put at the interface by hand. The potentials have no explicit long-range electrostatics. PET-MAD's energies favour large dipoles more than r²SCAN's do, so it probably exaggerates differences between layers. The slab's free faces can set its gap. The melt's height is fixed by an assumed volume for each oxide, which the added thickness mostly repeats.", "note": "This is one small glass. Its step scatters from glass to glass by 0.6 to 1.2 V, depending on the layer, so only the mean of many is a prediction. A state's shares are as the DFT code divides it among the atoms, and another division would give other shares.", "zero_of_the_shifts": "The blank only adds HfO₂ to HfO₂, which should shift nothing, yet its vacuum step lies 0.21 ± 0.05 V from that of the stack with no layer, for an unknown cause. So the zero of these shifts is unsure by about that much, and those from the blank were mostly more negative than the measured ones.", "threshold_shift_of_all_cells_V": {"mean": -0.231, "standard_error": 0.065, "cells": 126, "mean_from_the_stack_with_no_layer": -0.014}, "r2SCAN": {"vacuum_step_hafnia_less_silica_eV": 0.336, "slab_gap_eV": 3.019, "highest_filled_state_shares": {"O": 0.95, "Si": 0.0, "Hf": 0.05, "Pa": 0.0, "B": 0.0}, "lowest_empty_state_shares": {"O": 0.09, "Si": 0.0, "Hf": 0.0, "Pa": 0.9, "B": 0.0}, "threshold_shift_V": -1.739, "largest_force_left_eV_per_angstrom": 0.102, "dopants": {"B": {"effective_coordination_number": 2.99, "oxygen_bond_angstrom": 1.367, "share_of_its_oxygens_on_Si": 0.0, "share_of_its_oxygens_on_Hf": 1.0}, "Pa": {"effective_coordination_number": 4.88, "oxygen_bond_angstrom": 2.145, "share_of_its_oxygens_on_Si": 0.17, "share_of_its_oxygens_on_Hf": 0.83}}, "Si_O_Si_bridges": 43, "oxygens_on_one_Si": 9, "O_O_bonds": 0}, "structure_from_the_learned_potentials": {"cell_angstrom": [10.5, 10.5, 28.0], "elements": "O O O Si O Si Si Si Si O O O Si O O Si O O Si O Si O O Si O Si O Si O Si O O O O O Si O O Si O Si O O O O O O Si O O O O O O O Si O Si Si Si Si O Si O O O O O Si O O O O Hf O Hf Hf O O O O O O O O O Hf Hf O O O Hf O Hf O O O O Hf O Hf O O O Hf O Hf Hf O O O O Hf Hf Hf O Hf Hf O Hf O O O Hf Hf Hf O O O Hf O Hf O O O O O O O O Hf O O O O Pa O O B O O O Pa O O B", "tags": "101001111001011111000011000010001111110101010010000100011110101101010100221221221222211121211122222122112111212212211112111122121221112121111222111111111111", "positions_angstrom": [[3.018, 5.94, 9.903], [8.64, 5.703, 7.575], [1.612, 8.274, 10.204], [5.654, 4.928, 6.765], [6.681, 10.021, 8.874], [6.035, 0.971, 9.128], [1.112, 3.592, 12.004], [4.835, 6.355, 12.879], [1.83, 4.986, 9.294], [6.353, 4.644, 8.212], [8.553, 8.902, 7.457], [8.171, 0.549, 12.278], [1.719, 0.686, 8.556], [9.522, 9.514, 9.724], [8.794, 5.592, 12.291], [0.212, 8.96, 10.783], [4.668, 0.832, 9.984], [0.608, 10.058, 11.901], [2.967, 1.622, 5.987], [2.766, 3.223, 5.676], [8.082, 9.222, 8.954], [2.188, 3.916, 8.045], [6.16, 5.966, 16.794], [1.791, 0.643, 12.258], [8.873, 7.211, 5.428], [7.969, 4.474, 8.422], [9.904, 9.843, 5.416], [2.728, 4.519, 6.629], [9.993, 3.295, 12.02], [0.227, 0.651, 5.957], [0.451, 7.987, 6.797], [4.494, 1.259, 5.493], [7.48, 3.231, 12.116], [9.932, 7.764, 11.523], [8.45, 4.404, 9.96], [2.938, 7.55, 9.57], [1.861, 0.383, 10.012], [7.275, 7.987, 9.819], [8.563, 2.838, 6.034], [3.351, 0.004, 12.23], [8.208, 5.837, 6.004], [7.145, 1.742, 10.033], [2.876, 1.287, 7.581], [4.483, 2.613, 14.779], [8.455, 3.114, 7.648], [5.592, 3.574, 5.9], [1.62, 4.541, 13.201], [9.53, 8.482, 6.243], [0.432, 0.506, 7.572], [6.58, 5.996, 5.957], [1.726, 0.815, 5.295], [5.577, 7.068, 14.19], [4.114, 5.325, 6.891], [0.811, 6.047, 8.584], [7.326, 1.817, 5.618], [9.421, 6.994, 12.826], [5.747, 9.514, 11.478], [4.763, 0.314, 11.536], [5.826, 8.134, 10.594], [1.43, 6.865, 7.332], [7.239, 1.651, 11.655], [1.761, 5.754, 6.18], [8.736, 4.187, 11.555], [1.172, 4.254, 10.511], [8.563, 4.352, 5.348], [5.652, 6.861, 11.573], [5.712, 1.647, 7.732], [4.398, 8.2, 9.786], [5.797, 2.002, 6.161], [7.34, 1.794, 14.694], [2.737, 7.598, 7.962], [9.898, 2.016, 5.653], [8.157, 2.939, 20.892], [9.631, 9.938, 22.276], [7.097, 0.24, 16.432], [9.633, 2.938, 22.277], [1.794, 8.188, 21.173], [7.268, 4.669, 14.61], [0.427, 4.686, 22.644], [2.907, 6.438, 20.889], [1.251, 9.596, 16.927], [5.628, 6.44, 20.695], [8.486, 1.189, 22.705], [3.234, 4.688, 22.703], [8.155, 6.441, 20.893], [1.878, 2.194, 11.767], [4.304, 8.758, 14.732], [1.834, 6.149, 14.479], [0.426, 8.189, 22.647], [4.0, 2.902, 18.05], [5.627, 9.938, 20.696], [3.122, 8.792, 17.422], [1.874, 4.692, 19.068], [5.564, 6.539, 18.546], [0.38, 2.937, 20.689], [5.675, 1.188, 22.652], [2.909, 2.938, 20.888], [8.486, 8.19, 22.705], [4.381, 2.937, 22.279], [9.759, 10.272, 14.879], [7.044, 1.189, 21.18], [3.233, 1.189, 22.702], [4.917, 4.77, 12.959], [0.129, 6.842, 13.889], [7.046, 4.689, 21.179], [8.017, 8.165, 16.188], [0.798, 6.196, 18.126], [0.996, 0.585, 15.631], [0.378, 9.937, 20.69], [10.092, 4.479, 18.008], [0.378, 6.439, 20.69], [8.487, 4.691, 22.704], [7.157, 6.499, 15.261], [7.042, 8.19, 21.182], [1.796, 4.686, 21.173], [1.586, 1.084, 19.09], [6.023, 3.364, 13.854], [6.226, 9.968, 18.148], [6.54, 4.734, 19.072], [4.378, 9.938, 22.28], [6.624, 8.172, 18.984], [1.45, 5.62, 16.348], [3.378, 7.034, 13.192], [3.928, 1.708, 16.399], [1.795, 1.189, 21.173], [9.631, 6.439, 22.276], [3.266, 10.393, 15.574], [5.675, 4.688, 22.649], [6.819, 1.197, 19.053], [4.378, 6.437, 22.279], [5.63, 2.937, 20.695], [5.834, 2.952, 18.626], [5.112, 8.636, 16.528], [2.747, 7.781, 15.609], [3.233, 8.188, 22.701], [8.881, 9.362, 18.072], [0.426, 1.189, 22.644], [1.481, 0.876, 13.806], [5.904, 9.84, 14.065], [4.328, 0.03, 17.976], [0.215, 10.017, 18.579], [2.906, 9.938, 20.889], [8.155, 9.939, 20.892], [5.674, 8.188, 22.654], [3.717, 7.092, 18.279], [0.866, 2.941, 18.235], [5.674, 1.527, 12.245], [6.194, 2.401, 16.694], [6.945, 1.52, 15.966], [8.191, 7.714, 13.604], [10.264, 1.237, 17.332], [9.705, 7.205, 17.525], [7.917, 9.958, 14.262], [1.499, 8.278, 18.939], [1.99, 2.234, 16.336], [8.868, 8.233, 17.266]]}, "structure_after_r2SCAN": {"cell_angstrom": [10.5, 10.5, 28.0], "elements": "O O O Si O Si Si Si Si O O O Si O O Si O O Si O Si O O Si O Si O Si O Si O O O O O Si O O Si O Si O O O O O O Si O O O O O O O Si O Si Si Si Si O Si O O O O O Si O O O O Hf O Hf Hf O O O O O O O O O Hf Hf O O O Hf O Hf O O O O Hf O Hf O O O Hf O Hf Hf O O O O Hf Hf Hf O Hf Hf O Hf O O O Hf Hf Hf O O O Hf O Hf O O O O O O O O Hf O O O O Pa O O B O O O Pa O O B", "tags": "101001111001011111000011000010001111110101010010000100011110101101010100221221221222211121211122222122112111212212211112111122121221112121111222111111111111", "positions_angstrom": [[3.004, 5.927, 9.9], [8.64, 5.703, 7.575], [1.572, 8.226, 10.213], [5.654, 4.928, 6.765], [6.681, 10.021, 8.874], [6.009, 0.959, 9.135], [1.046, 3.533, 12.01], [4.725, 6.246, 12.854], [1.819, 4.966, 9.304], [6.353, 4.644, 8.212], [8.553, 8.902, 7.457], [8.073, 0.511, 12.354], [1.719, 0.686, 8.556], [9.506, 9.485, 9.744], [8.74, 5.544, 12.329], [0.181, 8.91, 10.808], [4.64, 0.8, 9.985], [0.595, 10.014, 11.9], [2.967, 1.622, 5.987], [2.766, 3.223, 5.676], [8.082, 9.222, 8.954], [2.188, 3.916, 8.045], [6.001, 5.726, 16.862], [1.741, 0.584, 12.373], [8.873, 7.211, 5.428], [7.969, 4.474, 8.422], [9.904, 9.843, 5.416], [2.728, 4.519, 6.629], [9.93, 3.252, 11.962], [0.227, 0.651, 5.957], [0.451, 7.987, 6.797], [4.494, 1.259, 5.493], [7.417, 3.2, 12.142], [9.879, 7.738, 11.57], [8.406, 4.4, 9.97], [2.915, 7.536, 9.577], [1.858, 0.349, 10.001], [7.244, 7.979, 9.818], [8.563, 2.838, 6.034], [3.307, -0.024, 12.252], [8.208, 5.837, 6.004], [7.101, 1.723, 10.067], [2.876, 1.287, 7.581], [4.276, 2.556, 14.863], [8.455, 3.114, 7.648], [5.592, 3.574, 5.9], [1.508, 4.466, 13.23], [9.53, 8.482, 6.243], [0.432, 0.506, 7.572], [6.58, 5.996, 5.957], [1.726, 0.815, 5.295], [5.467, 6.884, 14.2], [4.114, 5.325, 6.891], [0.811, 6.047, 8.584], [7.326, 1.817, 5.618], [9.335, 6.958, 12.867], [5.713, 9.487, 11.474], [4.71, 0.269, 11.537], [5.796, 8.094, 10.611], [1.43, 6.865, 7.332], [7.19, 1.626, 11.688], [1.761, 5.754, 6.18], [8.66, 4.154, 11.571], [1.201, 4.188, 10.517], [8.563, 4.352, 5.348], [5.583, 6.825, 11.591], [5.712, 1.647, 7.732], [4.373, 8.188, 9.792], [5.797, 2.002, 6.161], [7.073, 1.638, 14.772], [2.737, 7.598, 7.962], [9.898, 2.016, 5.653], [7.88, 2.477, 21.009], [9.353, 9.476, 22.394], [7.01, 0.003, 16.444], [9.355, 2.476, 22.394], [1.516, 7.726, 21.29], [7.072, 4.484, 14.64], [0.149, 4.224, 22.761], [2.629, 5.976, 21.006], [1.117, 9.224, 16.989], [5.35, 5.978, 20.812], [8.208, 0.727, 22.822], [2.957, 4.226, 22.82], [7.878, 5.979, 21.01], [1.8, 2.121, 11.859], [4.179, 8.571, 14.734], [1.692, 6.027, 14.563], [0.148, 7.727, 22.764], [3.704, 2.509, 18.15], [5.349, 9.476, 20.813], [3.009, 8.472, 17.484], [1.583, 4.298, 19.161], [5.398, 6.115, 18.674], [0.103, 2.475, 20.806], [5.397, 0.726, 22.769], [2.631, 2.476, 21.005], [8.209, 7.728, 22.822], [4.103, 2.475, 22.396], [9.599, 10.081, 14.879], [6.766, 0.727, 21.298], [2.956, 0.727, 22.819], [4.791, 4.653, 12.883], [0.041, 6.806, 13.935], [6.768, 4.227, 21.296], [7.857, 7.937, 16.249], [0.487, 5.797, 18.222], [0.836, 0.249, 15.715], [0.1, 9.475, 20.807], [9.906, 4.03, 17.956], [0.101, 5.977, 20.807], [8.21, 4.229, 22.821], [6.972, 6.292, 15.344], [6.764, 7.728, 21.299], [1.518, 4.224, 21.29], [1.333, 0.615, 19.217], [5.807, 3.222, 13.864], [6.118, 9.551, 18.107], [6.278, 4.256, 19.151], [4.1, 9.476, 22.397], [6.427, 7.763, 19.056], [1.205, 5.505, 16.404], [3.278, 6.948, 13.173], [3.72, 1.479, 16.41], [1.517, 0.727, 21.29], [9.354, 5.977, 22.393], [3.109, 10.154, 15.604], [5.398, 4.226, 22.766], [6.571, 0.747, 19.144], [4.101, 5.975, 22.396], [5.352, 2.475, 20.812], [5.531, 2.477, 18.776], [5.017, 8.413, 16.5], [2.686, 7.523, 15.637], [2.956, 7.726, 22.818], [8.642, 9.05, 18.191], [0.148, 0.727, 22.761], [1.395, 0.729, 13.914], [5.746, 9.688, 14.072], [4.189, -0.336, 18.025], [0.047, 9.564, 18.675], [2.628, 9.476, 21.006], [7.877, 9.477, 21.01], [5.396, 7.726, 22.771], [3.624, 6.817, 18.346], [0.654, 2.506, 18.363], [5.604, 1.494, 12.261], [5.893, 2.034, 16.812], [6.715, 1.278, 16.034], [8.082, 7.65, 13.62], [10.106, 0.836, 17.416], [9.351, 6.828, 17.716], [7.747, 9.831, 14.289], [1.245, 7.825, 19.007], [1.756, 1.925, 16.433], [8.619, 7.915, 17.394]]}, "run_times": ["melt and quench of 2 cells with the learned potential PET-MAD, 64 runs (156 atoms): 2,902 to 4,770 s each on 4 vCPUs (AMD EPYC).", "r²SCAN relaxation, 127 runs (156 atoms): 248 to 3,036 s each on 16 vCPUs (AMD EPYC, Intel Xeon).", "HSE06 single point, 4 runs (156 atoms): 382 to 562 s each on 16 vCPUs (AMD EPYC)."]}